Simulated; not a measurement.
{"formula": "ThO2", "space_group": "Fm-3m", "property": "the elastic constants, and the bulk, shear and Young's moduli", "method": {"name": "small strains, starting from the crystal as relaxed in BEEF-vdW", "program": "VASP 6.6.1", "run_in": "BEEF-vdW", "as_run": ["VASP strained the relaxed crystal, in BEEF-vdW."], "in_general": "The cell is strained slightly along each independent direction, its atoms are relaxed, and the elastic constants are read from the stresses, in the ground state's own method and magnetic order. The moduli are Hill's means for a dense polycrystal at 0 K. They say how a perfect crystal gives at first, and nothing of when it yields or breaks. Our DFT code, VASP or ABINIT gives the forces and stresses, and our own scripts fit the constants to them. Outside our DFT code they also relax the atoms, and they correct VASP's stress for its cutoff."}, "notes": ["VASP strained the relaxed crystal, in BEEF-vdW."], "values": {"bulk_modulus_in_GPa": 181, "shear_modulus_in_GPa": 83, "Young's_modulus_in_GPa": 217}, "structure": {"cell": {"a": 5.64}, "sites": [["Th", "4a", 0, 0, 0], ["O", "8c", 0.25, 0.25, 0.25]], "relaxed_in": "BEEF-vdW", "starting_structure": "a measured one from the Crystallography Open Database"}, "notes_on_the_results": {"notes": ["Elastic constants in GPa (atoms relaxed under strains of about 1%): C₁₁ = 343, C₁₂ = 101, C₄₄ = 64.7.", "A polycrystal, by Hill's mean: bulk modulus 181 GPa, shear modulus 83.3 GPa, Young's modulus 217 GPa, Poisson's ratio 0.30."]}, "run_times": {"this_calculation": ["The learned potential PET-OMat, finite-difference Hessian to precondition DFT's relaxation, 2 runs (3 atoms): 9 to 10 s each on 4 vCPUs (Intel Xeon).", "VASP, BEEF-vdW relaxation in a fixed cell for the elastic constants, 2 runs (3 atoms, 432 k-points, 2 steps): 40 to 47 s each on 16 vCPUs (Intel Xeon).", "Together these used 24 vCPU-minutes."]}}